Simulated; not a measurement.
{"formula": "GdMnO3", "space_group": "Pnma", "property": "sound speeds, the Debye temperature, and rough estimates of the thermal conductivity", "method": {"name": "Christoffel's equation for sound, starting from the crystal as relaxed in PBE+U (U = 3.9 eV on Mn)", "program": "dft", "run_in": "PBE+U", "by_quantity": ["Debye temperature, longitudinal speed of sound, transverse speed of sound: PBE+U, from the elastic constants"], "in_general": "The elastic constants, from strained cells in the ground state's own method, give the speeds and the Debye temperature. Cahill's model gives the conductivity of a glass, and Slack's formula a rough one for the crystal, with no scattering calculated and the anharmonicity guessed from Poisson's ratio. In our test on 51 measured crystals, with r²SCAN's elastic constants, Slack's was typically off by a factor of 2.6, either way. The ground state's own program gives the stresses. Our own scripts fit the elastic constants to them, and apply the published formulas."}, "structure": {"cell": {"a": 5.952, "b": 7.509, "c": 5.398}, "sites": [["Gd", "4c", 0.0807, 0.25, 0.4832], ["Mn", "4a", 0, 0, 0], ["O", "4c", 0.4614, 0.25, 0.6119], ["O", "8d", 0.1721, 0.5531, 0.7051]], "relaxed_in": "PBE+U (U = 3.9 eV on Mn)", "starting_structure": "a measured one from the Crystallography Open Database"}, "values": {"longitudinal_sound_speed_of_a_polycrystal_in_km/s": 5.62, "shear_sound_speed_of_a_polycrystal_in_km/s": 3.0, "Debye_mean_of_the_sound_speeds_in_km/s": 3.33, "highest_sound_speed_in_any_direction_in_km/s": 6.02, "lowest_sound_speed_in_any_direction_in_km/s": 2.44, "acoustic_impedance_of_a_polycrystal_in_MRayl": 40.3, "Debye_temperature_from_the_elastic_constants_in_K": 433, "least_lattice_thermal_conductivity_at_300_K_by_Cahill's_model_in_W/(m_K)": 1.06, "lattice_thermal_conductivity_at_300_K_by_Slack's_formula_in_W/(m_K)": 4.3}, "notes_on_the_results": {"notes": ["Sound, from the elastic constants by the DFT code's PBE+U: in a polycrystal 5.62 km/s lengthwise and 3.00 in shear, from a bulk modulus of 140 GPa, a shear modulus of 64.3 GPa and a density of 7.16 g/cm³. Its acoustic impedance is 40.3 MRayl.", "The three waves' speeds in km/s are 4.99, 3.37 and 2.98 along a; 5.90, 3.37 and 3.14 along b; 5.68, 3.14 and 2.98 along c. Over all directions they range from 2.44 to 6.02.", "Debye temperature: 433 K, from a mean speed of 3.33 km/s, which is over the single crystal's directions and weights the slowest waves most.", "Cahill's model gives 1.06 W/(m K) at 300 K for the conductivity that its lattice would have as a glass, which is roughly the least that it could have.", "Slack's formula gives 4.3 W/(m K) at 300 K, for 20 atoms in the primitive cell and a Grüneisen parameter of 1.78, which is only guessed from Poisson's ratio, 0.30. No scattering of phonons was calculated."]}, "run_times": {"this_calculation": ["PBE+U relaxation in a fixed cell for the elastic constants, 7 runs (20 atoms, 200 k-points, spin-polarised): from 36 s (4 steps) to 74 s (5 steps) on 16 vCPUs, summing to 6.3 min."]}}